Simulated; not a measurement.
{"formula": "VMn4Ni15", "space_group": "P4/mmm", "property": "relaxed structure and formation energy", "method": {"name": "r²SCAN", "program": "dft", "known_error": "On magnetic metals in our tests, it missed measured formation enthalpies by 0.08 eV per atom and volumes by 2% on average. Its competing phases and elements may have used any of our builds. Put on one zero, their energies agreed within 0.13 meV per atom in nine of ten, but about one magnetic run in fifty ended in another state."}, "notes": ["A learned potential took the relaxation's first steps, and DFT finished it. No distortion of lower symmetry was looked for, except any that an order of spins or orbitals brings, so the crystal may be unstable against one.", "The hull is built from a list of measured and predicted phases of these elements, in the same method. Most of those were relaxed by a learned potential and then loosely by DFT, which in a few left the potential's cell as it was.", "In our tests the cohesive energies of 22 transition metals missed by 0.4 eV per atom on average, and a compound carries its elements' errors in proportion.", "The states at the Fermi level are averaged over about 0.1 eV.", "A label such as Mn1 counts that element's sites, in the structure's order.", "The formation energy is relative to bcc V, antiferromagnetic δ-Mn (lower in r²SCAN than its usual form) and ferromagnetic fcc Ni.", "Our list of phases has no other structure of this formula, so none was compared.", "r²SCAN can give a metal moments that are too large, or that the real one lacks, and can choose the wrong order."], "caution": "Some of these results are doubtful; see the notes after them.", "structure": {"cell": {"a": 3.543, "c": 17.705}, "sites": [["V", "1a", 0, 0, 0], ["Mn", "2g", 0, 0, 0.2005], ["Mn", "2g", 0, 0, 0.3999], ["Ni", "1c", 0.5, 0.5, 0], ["Ni", "2e", 0, 0.5, 0.5], ["Ni", "2h", 0.5, 0.5, 0.1976], ["Ni", "2h", 0.5, 0.5, 0.3994], ["Ni", "4i", 0, 0.5, 0.0967], ["Ni", "4i", 0, 0.5, 0.2994]], "relaxed_in": "r²SCAN", "before_relaxation": {"source": "a calculated one from the Alexandria database", "space_group": "P4/mmm", "cell": {"a": 3.56, "c": 17.792}, "sites": [["V", "1a", 0, 0, 0], ["Mn", "2g", 0, 0, 0.2008], ["Mn", "2g", 0, 0, 0.3998], ["Ni", "1c", 0.5, 0.5, 0], ["Ni", "2e", 0, 0.5, 0.5], ["Ni", "2h", 0.5, 0.5, 0.1983], ["Ni", "2h", 0.5, 0.5, 0.3997], ["Ni", "4i", 0, 0.5, 0.0974], ["Ni", "4i", 0, 0.5, 0.2997]]}}, "values": {"formation_energy_eV_per_atom": -0.203, "energy_above_hull_meV_per_atom": 4, "cohesive_energy_eV_per_atom": 4.57, "band_gap_eV": 0.0, "states_at_fermi_level_per_eV_per_atom": 0.48, "unenhanced_sommerfeld_coefficient_mJ_per_K2_per_mol_of_atoms": 1.13, "density_g_per_cm3": 8.6, "volume_Å3_per_atom": 11.11, "magnetic_order": "ferromagnetic", "kind_of_order_is_decided_in_this_method": false, "net_moment_μB_per_formula_unit": 22.03, "dimensions_of_bonding": 3, "is_polar": false, "nearest_neighbours_Å": {"Ni–Ni": 2.46, "V–Ni": 2.46, "Mn–Ni": 2.49}, "neighbours": {"V": "12 Ni (8 at 2.46 and 4 at 2.51 Å) [cuboctahedron]", "Mn1 and Mn2": "12 Ni at 2.49 to 2.55 Å [cuboctahedron]", "Ni1": "8 Ni at 2.46 Å and 4 V at 2.51 Å [cuboctahedron]", "Ni2, Ni3, Ni4 and Ni6": "8 Ni at 2.51 to 2.53 Å and 4 Mn at 2.49 to 2.51 Å [cuboctahedron]", "Ni5": "2 V at 2.46 Å, 8 Ni (2 at 2.46 and 6 at 2.51 Å) and 2 Mn at 2.55 Å [cuboctahedron]"}, "shortest_distances_of_other_pairs_Å": {"Mn–Mn": 3.53, "V–V": 3.54, "V–Mn": 3.55}, "lowest_mixture_of_other_formulas": [{"formula": "MnNi3", "space_group": "Pm-3m", "share_of_atoms": 0.8, "formation_energy_eV_per_atom": -0.203, "structure_is_from": "the Materials Project"}, {"formula": "VNi3", "space_group": "I4/mmm", "share_of_atoms": 0.2, "formation_energy_eV_per_atom": -0.223, "structure_is_from": "the Materials Project"}], "energy_above_that_mixture_meV_per_atom": 4}, "notes_on_the_results": {"notes": ["The relaxed crystal is itself among the listed phases, one from Alexandria.", "The magnetic order is undecided, since the lowest states are too close to rank with confidence."]}, "run_times": {"relaxation_and_ground_state": ["The learned potential PET-OMat, first guess at the structure, which DFT may not use (20 atoms): 6 s on 4 vCPUs (AMD EPYC).", "r²SCAN single point (20 atoms, 50 k-points, spin-polarised): 2.2 min on 4 vCPUs (Intel Xeon).", "r²SCAN relaxation (20 atoms, 256 k-points, spin-polarised, 5 steps): 44 s on 16 vCPUs (Intel Xeon).", "r²SCAN single point, 31 runs (spin-polarised): from 18 s (20 atoms, 256 k-points, light settings) to 3.7 min (80 atoms, 64 k-points, light settings) on 16 vCPUs (Intel Xeon), summing to 42 min.", "r²SCAN single point with band energies (20 atoms, 968 k-points, bands at 130 k-points, spin-polarised): 65 s on 16 vCPUs (Intel Xeon).", "Together these used 12 vCPU-hours."]}}